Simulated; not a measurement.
{"material": "amorphous SiO₂/largely crystalline HfO₂ with an oxide layer of 75% Tc and 25% B", "family": "dipole layers between amorphous silica and largely crystalline hafnia", "design": {"dopant": "B", "codopant": "Tc", "share": 75}, "added_cations_1e14_per_cm2": {"B": 1.81, "Tc": 5.44}, "method": "Learned potentials made this structure. NEP89 quenched the two films, and PET-MAD relaxed them, and then, with every mass set to 25 u, melted the middle of the stack at 5000 K, held it at 3200 K for 4.5 ps, cooled it to 1400 K in 9 ps and then to 100 K, and relaxed it. r²SCAN at 500 eV (PAW, Γ point, dipole correction) then relaxed it for up to 12 steps, towards 0.12 eV/Å. Atoms tagged 0 stayed where the potentials put them, and those tagged 2 moved as one body. The undoped stacks' and crystalline oxides' values were calculated beforehand in the DFT code, with the same PAW files. A threshold shift is the vacuum step of a blank, which is the same stack with a layer of HfO₂, less this stack's. In trials with Tc alone, no chain of bonds joined the silica to the hafnia in 8 of 11 cells. The shift of such a cell is that of two separate faces with the oxide between them, and not of a bonded gate stack.", "check_against_measurements": "This method missed its check: for six elements, differences between mean shifts were 0.32 V off, where 0.25 was allowed and predicting no change gives 0.44. That supports a large change's direction, and not its size. The other quantities are unchecked. No measured shift was compared for B. No measured shift was compared for Tc.", "limits": "There is no silicon channel, gate metal or fixed charge, and the layer was put at the interface by hand. The potentials have no explicit long-range electrostatics. PET-MAD's energies favour large dipoles more than r²SCAN's do, so it probably exaggerates differences between layers. The slab's free faces can set its gap. The melt's height is fixed by an assumed volume for each oxide, which the added thickness mostly repeats.", "note": "This is one small glass. Its step scatters from glass to glass by 0.6 to 1.2 V, depending on the layer, so only the mean of many is a prediction. A state's shares are as the DFT code divides it among the atoms, and another division would give other shares.", "zero_of_the_shifts": "The blank only adds HfO₂ to HfO₂, which should shift nothing, yet its vacuum step lies 0.26 ± 0.05 V from that of the stack with no layer, for an unknown cause. So the zero of these shifts is unsure by about that much, and those from the blank were mostly more negative than the measured ones.", "r2SCAN": {"vacuum_step_hafnia_less_silica_eV": -2.096, "slab_gap_eV": 0.5, "highest_filled_state_shares": {"O": 0.96, "Si": 0.04, "Hf": 0.0, "Tc": 0.0, "B": 0.0}, "lowest_empty_state_shares": {"O": 0.5, "Si": 0.0, "Hf": 0.01, "Tc": 0.49, "B": 0.0}, "threshold_shift_V": 0.727, "largest_force_left_eV_per_angstrom": 0.559, "dopants": {"B": {"effective_coordination_number": 2.95, "oxygen_bond_angstrom": 1.365, "share_of_its_oxygens_on_Si": 0.5, "share_of_its_oxygens_on_Hf": 0.33}, "Tc": {"effective_coordination_number": 3.81, "oxygen_bond_angstrom": 1.715, "share_of_its_oxygens_on_Si": 0.09, "share_of_its_oxygens_on_Hf": 0.26}}, "Si_O_Si_bridges": 46, "oxygens_on_one_Si": 5, "O_O_bonds": 0}, "structure_from_the_learned_potentials": {"cell_angstrom": [10.5, 10.5, 31.0], "elements": "O O Si O O O O Si Si O O Si O O O Si O O Si Si Si O O Si O O O Si O O Si Si O O O O O Si Si O O O Si Si O O Si O O Si O O O O O O O O O Si O Si Si O O O O Si Si O O Si Hf O O O Hf Hf O O O Hf O Hf O Hf Hf O O Hf Hf O O O O Hf O O O O Hf Hf O Hf Hf O O O O O O O O O Hf Hf Hf Hf O O O O O Hf O O Hf O O O O Hf O O O Hf Hf O O O Hf O O O O O O O O O O Tc O Tc O O O B O O O O O O Tc O Tc O B O Tc O O O O Tc", "tags": "10001011101011000110110111110011001110110101000100010101111001010000100011221212111121222222212221121212211211221112122212211111111212221122122111111111111111111111111111111111", "positions_angstrom": [[6.911, 2.947, 12.407], [0.514, 7.755, 7.8], [7.578, 5.099, 5.838], [5.448, 2.96, 7.193], [10.494, 9.354, 10.049], [6.96, 9.418, 5.621], [8.179, 7.501, 11.337], [8.068, 4.026, 12.141], [2.614, 0.56, 9.243], [1.35, 4.02, 5.254], [3.816, 8.779, 11.894], [0.034, 3.964, 6.238], [1.162, 1.211, 9.477], [5.283, 0.612, 12.295], [3.249, 5.728, 5.484], [6.077, 6.374, 8.092], [7.47, 6.648, 5.265], [10.216, 5.862, 9.79], [10.251, 0.448, 9.816], [3.808, 7.034, 6.248], [6.677, 1.403, 11.964], [7.223, 5.215, 11.595], [5.039, 7.69, 5.42], [1.014, 6.782, 12.797], [1.613, 4.107, 10.337], [9.617, 1.086, 11.181], [6.833, 1.357, 10.349], [6.79, 6.689, 11.181], [6.71, 7.757, 7.525], [0.316, 5.029, 7.43], [6.853, 10.422, 9.528], [3.893, 7.184, 12.037], [4.504, 6.445, 7.622], [2.979, 3.756, 7.325], [0.672, 5.256, 12.363], [3.187, 0.348, 10.722], [9.402, 3.793, 11.235], [4.164, 3.02, 8.15], [0.205, 4.723, 10.894], [10.304, 2.023, 14.492], [4.05, 3.232, 5.002], [2.154, 6.08, 8.81], [5.555, 2.891, 5.586], [9.413, 8.625, 11.121], [9.461, 0.794, 8.432], [3.743, 1.508, 8.558], [9.966, 0.881, 6.903], [8.106, 9.578, 10.042], [0.534, 10.145, 6.59], [2.902, 4.169, 5.734], [2.411, 9.718, 8.33], [5.529, 7.009, 12.199], [6.595, 4.036, 5.074], [10.263, 2.023, 17.263], [0.008, 2.388, 6.626], [4.229, 4.428, 17.58], [3.498, 6.06, 10.945], [4.131, 4.049, 9.437], [5.482, 9.659, 10.05], [0.559, 6.25, 8.441], [9.084, 4.483, 5.673], [4.492, 10.097, 11.263], [1.488, 8.949, 7.244], [6.21, 6.482, 9.68], [8.576, 0.774, 6.093], [6.12, 1.372, 5.411], [6.996, 5.216, 7.374], [7.029, 0.372, 6.347], [2.884, 5.05, 9.836], [2.605, 8.134, 6.358], [6.599, 0.377, 7.972], [6.583, 7.89, 5.901], [1.92, 2.177, 20.613], [0.255, 9.112, 21.796], [6.53, 5.502, 25.99], [1.611, 0.254, 24.184], [4.492, 3.806, 21.887], [2.722, 9.001, 24.466], [5.832, 3.685, 20.358], [9.387, 3.753, 23.986], [5.479, 1.961, 22.116], [1.698, 5.493, 20.735], [8.254, 0.28, 20.422], [9.645, 3.703, 21.842], [4.087, 2.004, 25.955], [1.756, 8.822, 20.405], [0.135, 0.251, 25.572], [4.141, 0.255, 23.99], [9.336, 2.004, 25.946], [2.724, 2.004, 24.475], [7.972, 5.502, 24.463], [9.334, 5.507, 25.942], [6.531, 8.997, 25.991], [3.018, 5.534, 22.356], [1.278, 2.002, 25.998], [5.386, 0.248, 25.575], [4.138, 3.751, 23.991], [8.232, 9.008, 22.343], [8.338, 3.684, 20.315], [6.857, 3.75, 24.184], [4.357, 7.301, 21.833], [5.385, 7.249, 25.569], [3.636, 9.065, 15.678], [5.385, 3.75, 25.576], [7.973, 2.001, 24.468], [8.294, 5.403, 22.307], [0.606, 3.772, 20.376], [1.608, 3.752, 24.185], [3.121, 3.866, 20.423], [0.493, 7.12, 20.284], [9.385, 7.251, 23.979], [6.858, 0.25, 24.181], [0.277, 5.484, 22.182], [0.182, 6.801, 14.295], [6.907, 1.955, 20.603], [0.133, 3.752, 25.574], [6.996, 9.078, 20.626], [2.722, 5.504, 24.469], [1.277, 5.504, 25.993], [9.389, 0.256, 23.984], [5.71, 0.224, 20.358], [4.136, 7.249, 23.985], [6.53, 1.998, 25.995], [4.313, 0.212, 21.837], [8.247, 2.029, 22.337], [0.28, 1.756, 21.734], [9.52, 0.216, 21.938], [5.507, 7.744, 19.894], [6.681, 1.854, 18.464], [2.677, 0.25, 20.446], [2.998, 2.07, 22.312], [0.133, 7.251, 25.566], [2.958, 8.941, 22.238], [1.604, 7.252, 24.174], [4.088, 9.0, 25.941], [7.972, 9.001, 24.461], [7.115, 5.307, 20.516], [8.696, 4.523, 13.641], [6.856, 7.251, 24.173], [1.279, 8.999, 25.991], [9.611, 7.216, 21.839], [9.337, 9.002, 25.936], [4.086, 5.504, 25.946], [2.607, 6.969, 13.101], [6.83, 0.741, 15.887], [8.104, 7.222, 20.525], [2.522, 8.897, 18.28], [9.974, 4.752, 16.092], [1.994, 3.377, 15.962], [2.482, 6.814, 16.493], [9.886, 7.428, 17.557], [9.441, 9.002, 17.951], [9.408, 9.577, 12.456], [9.37, 5.676, 14.835], [7.875, 0.73, 12.802], [9.486, 9.891, 16.529], [0.105, 9.654, 19.12], [5.682, 6.991, 18.741], [1.592, 0.491, 15.914], [8.117, 6.591, 15.425], [6.482, 5.938, 18.702], [2.461, 2.287, 18.494], [4.493, 2.045, 16.59], [1.713, 4.948, 18.325], [0.73, 1.928, 15.889], [5.521, 8.964, 22.112], [3.418, 8.103, 17.023], [4.966, 7.346, 17.58], [8.996, 0.323, 12.159], [5.11, 10.104, 17.722], [2.703, 3.765, 17.599], [7.786, 9.015, 18.53], [2.989, 7.154, 20.335], [0.236, 7.68, 11.768], [5.567, 5.651, 21.855], [5.781, 1.064, 17.16]]}, "structure_after_r2SCAN": {"cell_angstrom": [10.5, 10.5, 31.0], "elements": "O O Si O O O O Si Si O O Si O O O Si O O Si Si Si O O Si O O O Si O O Si Si O O O O O Si Si O O O Si Si O O Si O O Si O O O O O O O O O Si O Si Si O O O O Si Si O O Si Hf O O O Hf Hf O O O Hf O Hf O Hf Hf O O Hf Hf O O O O Hf O O O O Hf Hf O Hf Hf O O O O O O O O O Hf Hf Hf Hf O O O O O Hf O O Hf O O O O Hf O O O Hf Hf O O O Hf O O O O O O O O O O Tc O Tc O O O B O O O O O O Tc O Tc O B O Tc O O O O Tc", "tags": "10001011101011000110110111110011001110110101000100010101111001010000100011221212111121222222212221121212211211221112122212211111111212221122122111111111111111111111111111111111", "positions_angstrom": [[7.013, 2.922, 12.418], [0.514, 7.755, 7.8], [7.578, 5.099, 5.838], [5.448, 2.96, 7.193], [10.485, 9.359, 9.972], [6.96, 9.418, 5.621], [8.299, 7.366, 11.318], [8.117, 4.011, 12.016], [2.633, 0.543, 9.246], [1.35, 4.02, 5.254], [4.044, 8.766, 11.99], [0.034, 3.964, 6.238], [1.193, 1.228, 9.494], [5.3, 0.684, 12.255], [3.249, 5.728, 5.484], [6.077, 6.374, 8.092], [7.47, 6.648, 5.265], [10.253, 5.841, 9.814], [10.284, 0.459, 9.793], [3.808, 7.034, 6.248], [6.738, 1.391, 11.948], [7.29, 5.061, 11.214], [5.039, 7.69, 5.42], [1.128, 6.887, 12.737], [1.72, 4.211, 10.521], [9.628, 1.029, 11.178], [6.941, 1.322, 10.345], [6.877, 6.601, 11.112], [6.71, 7.757, 7.525], [0.316, 5.029, 7.43], [6.892, 10.391, 9.509], [4.058, 7.164, 12.023], [4.504, 6.445, 7.622], [2.979, 3.756, 7.325], [0.542, 5.347, 12.488], [3.173, 0.261, 10.734], [9.524, 3.724, 11.257], [4.164, 3.02, 8.15], [0.25, 4.757, 10.953], [11.11, 2.362, 13.677], [4.05, 3.232, 5.002], [2.153, 6.067, 8.8], [5.555, 2.891, 5.586], [9.434, 8.594, 11.044], [9.461, 0.794, 8.432], [3.743, 1.508, 8.558], [9.966, 0.881, 6.903], [8.083, 9.464, 10.045], [0.534, 10.145, 6.59], [2.902, 4.169, 5.734], [2.411, 9.718, 8.33], [5.672, 6.859, 12.223], [6.595, 4.036, 5.074], [10.394, 1.66, 16.234], [0.008, 2.388, 6.626], [4.622, 3.415, 17.883], [3.621, 6.166, 10.842], [4.154, 4.055, 9.432], [5.491, 9.701, 10.028], [0.559, 6.25, 8.441], [9.084, 4.483, 5.673], [4.538, 10.113, 11.263], [1.488, 8.949, 7.244], [6.179, 6.584, 9.666], [8.576, 0.774, 6.093], [6.12, 1.372, 5.411], [6.996, 5.216, 7.374], [7.029, 0.372, 6.347], [2.947, 5.101, 9.829], [2.605, 8.134, 6.358], [6.599, 0.377, 7.972], [6.583, 7.89, 5.901], [2.247, 1.121, 20.546], [0.623, 8.057, 21.825], [6.892, 4.457, 25.936], [1.973, -0.791, 24.13], [4.818, 2.767, 21.819], [3.084, 7.956, 24.412], [6.167, 2.645, 20.308], [9.749, 2.707, 23.932], [5.835, 0.93, 22.072], [2.03, 4.471, 20.69], [8.591, -0.75, 20.376], [9.982, 2.664, 21.787], [4.449, 0.959, 25.9], [2.115, 7.804, 20.42], [0.497, -0.795, 25.517], [4.503, -0.791, 23.936], [9.698, 0.958, 25.892], [3.086, 0.958, 24.421], [8.334, 4.456, 24.408], [9.696, 4.461, 25.888], [6.893, 7.952, 25.937], [3.374, 4.469, 22.294], [1.64, 0.957, 25.944], [5.748, -0.797, 25.521], [4.5, 2.706, 23.937], [8.587, 7.975, 22.282], [8.679, 2.641, 20.26], [7.219, 2.704, 24.129], [4.72, 6.262, 21.788], [5.747, 6.203, 25.515], [3.922, 8.168, 15.67], [5.747, 2.704, 25.522], [8.335, 0.955, 24.414], [8.636, 4.353, 22.244], [0.946, 2.743, 20.339], [1.97, 2.706, 24.131], [3.458, 2.807, 20.323], [0.832, 6.116, 20.242], [9.747, 6.205, 23.925], [7.22, -0.795, 24.127], [0.616, 4.456, 22.135], [0.317, 7.048, 14.234], [7.25, 0.92, 20.558], [0.495, 2.706, 25.52], [7.349, 8.046, 20.573], [3.084, 4.458, 24.414], [1.639, 4.459, 25.938], [9.751, -0.79, 23.93], [6.054, -0.805, 20.307], [4.498, 6.204, 23.93], [6.892, 0.953, 25.941], [4.677, -0.814, 21.785], [8.604, 0.984, 22.281], [0.635, 0.713, 21.679], [9.88, -0.828, 21.881], [5.862, 6.736, 19.82], [7.008, 0.826, 18.393], [3.068, -0.778, 20.391], [3.348, 1.047, 22.242], [0.495, 6.206, 25.512], [3.324, 7.916, 22.198], [1.966, 6.207, 24.12], [4.45, 7.954, 25.887], [8.334, 7.955, 24.406], [7.453, 4.268, 20.451], [8.564, 4.735, 13.478], [7.218, 6.206, 24.119], [1.641, 7.953, 25.937], [9.953, 6.184, 21.79], [9.699, 7.957, 25.882], [4.448, 4.459, 25.892], [2.726, 6.916, 13.027], [6.97, -0.134, 15.762], [8.434, 6.184, 20.488], [2.854, 7.867, 18.26], [10.485, 4.543, 15.479], [2.565, 2.83, 15.893], [2.914, 5.835, 16.434], [10.595, 6.882, 17.338], [9.925, 8.29, 17.983], [9.412, 9.494, 12.412], [9.662, 5.674, 14.557], [7.892, 0.657, 12.799], [9.896, 9.443, 16.762], [0.5, 8.863, 19.289], [6.048, 5.992, 18.666], [1.759, 0.204, 14.889], [8.545, 6.401, 15.558], [6.833, 4.926, 18.638], [2.564, 1.335, 18.366], [4.709, 1.156, 16.69], [2.053, 4.043, 18.342], [1.164, 1.75, 15.133], [5.885, 7.926, 22.062], [3.79, 7.154, 16.989], [5.357, 6.396, 17.5], [9.009, 0.249, 12.141], [5.378, 9.138, 17.658], [3.069, 2.86, 17.662], [8.28, 7.99, 18.494], [3.336, 6.129, 20.31], [0.401, 7.734, 11.641], [5.911, 4.617, 21.786], [6.015, 0.121, 17.113]]}, "run_times": ["melt and quench of 2 cells with the learned potential PET-MAD, 64 runs (176 atoms): 3,810 to 7,221 s each on 4 vCPUs (AMD EPYC).", "r²SCAN relaxation, 127 runs (176 atoms): 197 to 989 s each on 16 vCPUs (AMD EPYC, Intel Xeon).", "HSE06 single point, 3 runs (176 atoms): 1,290 to 1,454 s each on 16 vCPUs (AMD EPYC, Intel Xeon)."]}